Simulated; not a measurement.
{"formula": "NiIrSbO6", "space_group": "P4_2nm", "property": "Mössbauer parameters", "of": {"nucleus": "121Sb"}, "method": {"name": "r²SCAN", "program": "dft", "known_error": "In our tests its isomer shifts missed 16 measured ones by 0.5 mm/s on average, and its quadrupole couplings missed 83 measured ones of various elements, three of them Sb's, by 10% in the median."}, "notes": ["Those differ slightly, which adds to the error of any difference between the runs, and can by itself fail a check.", "The parameters are for atoms at rest. Velocities are for the γ ray of 37.13 keV. They are calculated without the U, on the structure and in the magnetic order that r²SCAN+U gave. The coupling is eQVzz, for the ground level's tabulated quadrupole moment Q of −543 mb (Stone, IAEA, INDC(NDS)-0833, 2021).", "The hyperfine field rests on the calculated magnetic order, leaves out its orbital and dipolar parts, and isn't given as a value. At Sb in Pd₂MnSb it was 15% too large (Phys. Rev. C 13, OSTI 7362589).", "The isomer shift is against InSb, from the density at the nucleus by a straight line that is fitted to the measured shifts of 16 sites. In our tests that line put InSb itself at +0.47 mm/s, and not at zero. How well it ranks similar crystals hasn't been tested.", "Spin–orbit coupling is left out, which can move the gradients at and beside Ir and Sb. In our tests it moved some heavy elements' by next to nothing, and Bi's in Bi₂Se₃ by over half.", "The gradients are those of the magnetic state, whose order, uneven filling of the orbitals or slight distortion can give a site a gradient or an asymmetry that the structure's symmetry forbids.", "The remaining notes are on the crystal's structure and ground state.", "The magnetic orders were compared without spin–orbit coupling, which is strong on Ir, and can change which is lowest.", "r²SCAN+U can choose the wrong magnetic order, or give one to a crystal that really has none."], "caution": "The crystal's structure or ground state is in some doubt; see the notes after the results.", "values": {"sites": {"Sb": {"isomer_shift_mm_per_s": 6.72, "quadrupole_coupling_mm_per_s": -3.34, "Vzz_1e21_V_per_m2": 7.61, "asymmetry": 0.29, "Vzz_axis": "at right angles to c", "contact_hyperfine_field_T": null}}}, "structure": {"cell": {"a": 4.574, "c": 9.334}, "sites": [["Ni", "2a", 0, 0, 0], ["Ir", "2a", 0, 0, 0.3356], ["Sb", "2a", 0, 0, 0.6685], ["O", "4c", 0.1909, 0.1909, 0.4981], ["O", "4c", 0.1934, 0.1934, 0.1701], ["O", "4c", 0.2015, 0.2015, 0.8314]], "relaxed_in": "r²SCAN+U (U = 2.4 eV on Ni)", "starting_structure": "a calculated one from the Alexandria database"}, "ground_state": {"method": "r²SCAN+U", "program": "dft", "energy_above_hull_meV_per_atom": 34, "magnetic_order": "antiferromagnetic"}, "notes_on_the_results": {"notes": ["At Sb the calculation gives a contact hyperfine field of size 4.2 T.", "By Löwdin's projections, Sb's valence shell holds 1.05 s and 1.73 p electrons, of which the p orbital along the axis of Vzz holds 0.57 electrons, and the two across it 0.58 each on average. These counts move charge from anions to cations, so they compare only between sites with like neighbours, and to about 0.03 electron. In our tests an imbalance of under 0.2 electron followed the gradient poorly. In a few test crystals an s electron was worth about −19 mm/s of shift, and a p electron +1.", "The remaining notes are on the crystal's structure and ground state.", "The crystal has moments on Ir, which has no U, and in our tests on such compounds the gap in r²SCAN+U was typically a third of HSE06's."]}, "run_times": {"this_property": ["r²SCAN single point (36 atoms, 32 k-points, spin-polarised): 41 s on 4 vCPUs (AMD EPYC).", "r²SCAN single point (36 atoms, 100 k-points, spin-polarised): 46 s on 16 vCPUs (AMD EPYC).", "r²SCAN single point with electric field gradients (36 atoms, 100 k-points, spin-polarised): 33 s on 16 vCPUs (AMD EPYC).", "r²SCAN single point (36 atoms, 100 k-points, spin-polarised): 49 s on 16 vCPUs (AMD EPYC).", "Together these used 37 vCPU-minutes."]}}